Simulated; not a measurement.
{"formula": "W2NiPt8", "space_group": "C2/m", "property": "magnetic moments under pressure", "method": {"name": "r²SCAN, from cells of slightly less and more volume with the shape and atoms relaxed, at 0 K", "program": "dft", "known_error": "In our tests of r²SCAN on three strongly magnetic metals, the net moment's fall with pressure was within 12% of the measured one in two of them, but three times too small in YFe₂, and in 29 crystals whose d ln m/d ln V was 1 or more, another meta-GGA found no magnetic order in half, and typically differed by a factor of two in the rest."}, "notes": ["The values leave out spin–orbit coupling.", "The remaining notes are on the crystal's structure and ground state.", "r²SCAN can give a metal moments that are too large, or that the real one lacks, and can choose the wrong order."], "caution": "Some of these results are doubtful; see the notes after them.", "structure": {"cell": {"a": 14.068, "b": 3.907, "c": 6.197, "beta": 104.77}, "sites": [["W", "4i", 0.2739, 0, 0.3592], ["Ni", "2a", 0, 0, 0], ["Pt", "4i", 0.0955, 0, 0.4547], ["Pt", "4i", 0.1803, 0, 0.9168], ["Pt", "4i", 0.3594, 0, 0.8072], ["Pt", "4i", 0.4534, 0, 0.2664]], "relaxed_in": "r²SCAN", "starting_structure": "a calculated one from the Alexandria database"}, "values": {"log_moment_slope_with_log_volume": null, "hydrostatic_bulk_modulus_GPa": 264}, "ground_state": {"method": "r²SCAN", "program": "dft", "energy_above_hull_meV_per_atom": 63, "magnetic_order": "ferromagnetic"}, "notes_on_the_results": {"notes": ["With 2% less and more volume (steps of 0.02 in ln V), and the shape and atoms relaxed, in the same magnetic order, the pressure changes by +5.56 and −5.02 GPa, which is a bulk modulus of 264 GPa. Each 1% of volume changes a by 0.30%, b by 0.34% and c by 0.35%, and the angles too.", "The integral of the spin density's size, which is 0.13 μB per atom, changes by −9.01% when squeezed and by +5.40% when stretched. Those make no single slope, as where the spin state changes. The squeezed side alone gives a d ln m/d ln V of 4.50 and the stretched side 2.70, and neither counts as a result."]}, "run_times": {"this_property": ["r²SCAN relaxation in a fixed cell, 9 runs (11 atoms, 600 k-points, spin-polarised): from 35 s (3 steps) to 3.8 min (5 steps) on 16 vCPUs, summing to 22 min."]}}